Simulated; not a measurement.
{"formula": "La6Bi2As3Te", "space_group": "C2/m", "property": "orbital make-up of the electronic states", "method": {"name": "r²SCAN+rVV10, with Löwdin's projections of the states", "program": "our DFT code", "known_error": "In our tests on 61 crystals, our DFT code and VASP agreed within 0.05 eV on a centre and 1 point on a share nine times in ten, but another choice of orbitals often changes a share by 10 to 60% of itself, and typically moves a centre by 0.1 eV, or by 0.3 for an early metal's d and 0.7 for a metal's p."}, "notes": ["Our DFT code projects the states on free atoms' orbitals, made orthogonal by Löwdin's method, and our own script averages over energy, so counts and shares are approximate.", "A shell's centre is the mean energy of the middle 80% of its filled states, over all its element's atoms, and its marks are the means around their 10% and 90% points. Its count includes its share of the bonds, so a formally empty shell has one too.", "Energies are from the Fermi level, and states are counted down to −12 eV, or −17 for La 5d, Bi 6s, Bi 6p, As 4s, As 4p, Te 5s and Te 5p. A shell may have gaps between its marks, so its centre is a mean and needn't be a level. Weight in a distant band can pull a mark far out, and the centre too.", "Densities of states are of both spins, and are converged to about 5%, except beside narrow peaks and in dips. Those at the Fermi level are averaged over about 0.1 eV, so beside a steep edge they take in its tail.", "The rest of the states lies in shells that aren't named, such as most elements' outer s, or in no orbital, as between the atoms. Most metals' empty p shells aren't projected on, so their neighbours' counts and shares take in part of that weight.", "The d shell of La is wide enough to take in part of the neighbours' states, so its weight in the filled states and at the Fermi level can be too high.", "The f shell of La is empty in the free atom, so its count is mixed in from other states, and its weight in the filled states and at the Fermi level depends much on the projection.", "These states are calculated without spin–orbit coupling, which would split Bi 6p and Te 5p."], "structure": {"cell": {"a": 19.683, "b": 4.483, "c": 9.046, "beta": 103.98}, "sites": [["La", "4i", 0.1627, 0, 0.0937], ["La", "4i", 0.1718, 0, 0.5728], ["La", "4i", 0.4954, 0, 0.7638], ["Bi", "4i", 0.3343, 0, 0.1685], ["As", "2a", 0, 0, 0], ["As", "4i", 0.3342, 0, 0.666], ["Te", "2c", 0, 0, 0.5]], "relaxed_in": "r²SCAN+rVV10", "starting_structure": "a calculated one from the Alexandria database"}, "values": {"filled_shells": {"La 5d": {"electrons_per_atom": 2.0, "centre_eV": null, "lower_mark_eV": null, "upper_mark_eV": -1.0}, "La 4f": {"electrons_per_atom": 0.2, "centre_eV": -1.86, "lower_mark_eV": -4.7, "upper_mark_eV": -0.7}, "Bi 6s": {"electrons_per_atom": 1.6, "centre_eV": -10.47, "lower_mark_eV": -10.7, "upper_mark_eV": -10.2}, "Bi 6p": {"electrons_per_atom": 3.7, "centre_eV": -1.89, "lower_mark_eV": -3.1, "upper_mark_eV": -1.2}, "As 4s": {"electrons_per_atom": 1.5, "centre_eV": -10.37, "lower_mark_eV": -10.6, "upper_mark_eV": -10.2}, "As 4p": {"electrons_per_atom": 3.8, "centre_eV": -2.44, "lower_mark_eV": -3.3, "upper_mark_eV": -1.7}, "Te 5s": {"electrons_per_atom": 1.6, "centre_eV": -11.79, "lower_mark_eV": -11.9, "upper_mark_eV": -11.5}, "Te 5p": {"electrons_per_atom": 4.4, "centre_eV": -3.52, "lower_mark_eV": -4.1, "upper_mark_eV": -2.3}}, "states_at_the_fermi_level_per_eV_per_atom": 0.23, "mean_states_per_eV_per_atom_in_ranges_from_the_fermi_level": {"−1.5 to 0 eV": 0.31, "−0.3 to 0 eV": 0.19, "0 to 0.3 eV": 0.34, "0 to 1.5 eV": 0.69}, "shares_at_the_fermi_level_percent": {"La 5d": 75, "La 4f": 9, "Bi 6p": 6, "As 4p": 5, "Te 5p": 2, "the rest": 3}, "states_at_the_fermi_level_per_eV_per_atom_of_its_element": {"La 5d": 0.35, "La 4f": 0.044, "Bi 6s": 0.001, "Bi 6p": 0.081, "As 4s": 0.001, "As 4p": 0.047, "Te 5s": 0.001, "Te 5p": 0.043}}, "ground_state": {"method": "r²SCAN+rVV10", "program": "our DFT code", "energy_above_hull_meV_per_atom": 12, "magnetic_order": "none"}, "notes_on_the_results": {"notes": ["Part of La 5d lies far down, among the s bands, which pull its lower mark down to −8.1 eV, and can pull its centre too, which comes out at −2.66 eV, so neither is given as a value.", "Within 1.5 eV of the Fermi level the density of states, per eV and atom and averaged over about 0.1 eV, is highest (1.63) at the upper end of that range. Within 1.5 eV of the Fermi level it is lowest (0.055) at −0.60 eV."]}, "run_times": {"this_property": ["Our DFT code, r²SCAN+rVV10 single point with density of states (12 atoms, 256 k-points, 1,800-point k-mesh for the density of states): 2.0 min on 16 vCPUs (AMD EPYC)."]}}